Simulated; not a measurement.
{"series": "Ni(acac)* → Ni(CH3C(O)CHC(CH2)O)* + H* (acac is acetylacetonate, C5H7O2), on the clean faces of conductors", "what_changes": "the face", "about": "These values are gathered from the members' own records, and the series may have further members that aren't given here. A pair of members is compared in the methods that have both. The methods disagree on it if two put it in opposite orders, each by more than any stated margin, and it's otherwise too close to tell if one is within that margin. Signs are counted likewise. A percentage is null where the mean size is within the margin. Agreement between methods doesn't show that they're right.", "quantities": [{"quantity": "the reaction's energy, in eV", "methods_and_checks": ["Plane-wave PAW DFT. rev-vdW-DF2 made the structures and vibrations, from starts that learned potentials proposed, and r²SCAN+rVV10, optB88-vdW and RPBE are single points on those structures. optB88-vdW is close kin to rev-vdW-DF2, so their agreement shows little, and RPBE has no dispersion, so it binds large fragments too weakly. A star marks what is adsorbed. Each fragment is alone in its cell on a clean face, where a film that grows is crowded and rough. Energies are electronic, with no zero-point energy unless they say so. Against 9 binding energies of H, O and small molecules on Ru, Rh and Ir, derived from measurements, the mean absolute error was 0.33 eV (29% of the mean size) in rev-vdW-DF2, 0.49 (43%) in r²SCAN+rVV10, 0.33 (29%) in optB88-vdW and 0.29 (25%) in RPBE. In rev-vdW-DF2, all of them were too strong. RPBE's error is mostly that of NH₃ and two alkanes, which it binds too weakly or not at all. In rev-vdW-DF2, 7 differences between them of over 0.2 eV (0.61 on average) were 25% off, and 100% had the right sign. So rev-vdW-DF2 missed our pass mark (0.2 eV and 25%, with differences under 50% off and 85% right in sign). Trends between faces are barely tested. No measured case had a halogen, a precursor or a large ligand, or was on Mo or a compound. In all 26 whole reactions that were checked against tabulated enthalpies (of metal halides, carbonyls and RuO₄), all four methods put the way from the gaseous precursor to the film too far uphill, by a mean 1.6 to 1.9 eV a molecule (47% to 57% of the mean size). Their spread doesn't show this error, and how it's shared among the steps is unknown."], "members": [{"member": "Ni(111)", "rev-vdW-DF2": -0.26, "r²SCAN+rVV10": -0.41, "optB88-vdW": -0.16, "RPBE": 0.6}, {"member": "NiAl(100)", "rev-vdW-DF2": -0.88, "r²SCAN+rVV10": -0.94, "optB88-vdW": -0.88, "RPBE": -0.59}, {"member": "NiSi(010)", "rev-vdW-DF2": -0.44, "r²SCAN+rVV10": -0.68, "optB88-vdW": -0.44, "RPBE": -0.44}, {"member": "NiSi(111)", "rev-vdW-DF2": -0.01, "r²SCAN+rVV10": -0.12, "optB88-vdW": -0.09, "RPBE": -0.11}, {"member": "NiSi₂(111)", "rev-vdW-DF2": -0.06, "r²SCAN+rVV10": -0.12, "optB88-vdW": -0.08, "RPBE": 0.0}, {"member": "Ni₂Al₃(10-11)", "rev-vdW-DF2": 0.0, "r²SCAN+rVV10": -0.07, "optB88-vdW": -0.08, "RPBE": 0.27}], "agreement": {"margin": 0.05, "all methods but RPBE": {"on_each_member's_sign": {"agree": 4, "disagree": 0, "too_close_to_tell": 2}, "on_each_pair's_order": {"agree": 12, "disagree": 0, "too_close_to_tell": 3}}, "all methods": {"on_each_member's_sign": {"agree": 2, "disagree": 2, "too_close_to_tell": 2}, "on_each_pair's_order": {"agree": 9, "disagree": 3, "too_close_to_tell": 3}}, "r²SCAN+rVV10 against rev-vdW-DF2": {"on_each_member's_sign": {"agree": 4, "disagree": 0, "too_close_to_tell": 2}, "on_each_pair's_order": {"agree": 12, "disagree": 0, "too_close_to_tell": 3}, "mean_difference": -0.115, "mean_absolute_difference_as_percent_of_the_mean_size": 41.8, "mean_absolute_difference_in_changes_between_members_as_percent_of_their_mean_size": 20.5}, "optB88-vdW against rev-vdW-DF2": {"on_each_member's_sign": {"agree": 4, "disagree": 0, "too_close_to_tell": 2}, "on_each_pair's_order": {"agree": 12, "disagree": 0, "too_close_to_tell": 3}, "mean_difference": -0.0133, "mean_absolute_difference_as_percent_of_the_mean_size": 17.0, "mean_absolute_difference_in_changes_between_members_as_percent_of_their_mean_size": 19.7}, "RPBE against rev-vdW-DF2": {"on_each_member's_sign": {"agree": 2, "disagree": 1, "too_close_to_tell": 3}, "on_each_pair's_order": {"agree": 10, "disagree": 3, "too_close_to_tell": 2}, "mean_difference": 0.23, "mean_absolute_difference_as_percent_of_the_mean_size": 95.8, "mean_absolute_difference_in_changes_between_members_as_percent_of_their_mean_size": 99.8}}}, {"quantity": "the barrier, as the rise from the reactants to the highest of them, the top and the products, in eV", "methods_and_checks": ["Plane-wave PAW DFT. rev-vdW-DF2 made the structures and vibrations, from starts that learned potentials proposed, and r²SCAN+rVV10, optB88-vdW and RPBE are single points on those structures. optB88-vdW is close kin to rev-vdW-DF2, so their agreement shows little, and RPBE has no dispersion, so it binds large fragments too weakly. A star marks what is adsorbed. Each fragment is alone in its cell on a clean face, where a film that grows is crowded and rough. Energies are electronic, with no zero-point energy unless they say so. Against 15 barriers of small molecules on Ru, Rh, Ir and NiAl, derived from measurements (three are those of functionals that match molecular beams, one of them RPBE), the mean absolute error was 0.41 eV (46% of the mean size) in rev-vdW-DF2, 0.50 (55%) in r²SCAN+rVV10, 0.35 (39%) in optB88-vdW and 0.16 (18%) in RPBE. On average rev-vdW-DF2 put the 7 from the gas 0.56 eV (77%) too low, the 5 splittings on the surface 0.29 eV (31%) too low and the 3 recombinations 0.28 eV (22%) too high. In rev-vdW-DF2, 29 differences between them of over 0.2 eV (0.87 on average) were 58% off, and 86% had the right sign. So rev-vdW-DF2 missed our pass mark (0.2 eV and 25%, with differences under 50% off and 85% right in sign). RPBE met it. Trends between faces are barely tested. No measured case had a halogen, a precursor or a large ligand, or was on Mo or a silicide. In all 26 whole reactions that were checked against tabulated enthalpies (of metal halides, carbonyls and RuO₄), all four methods put the way from the gaseous precursor to the film too far uphill, by a mean 1.6 to 1.9 eV a molecule (47% to 57% of the mean size). Their spread doesn't show this error, and how it's shared among the steps is unknown."], "members": [{"member": "Ni(111)", "rev-vdW-DF2": 0.46, "r²SCAN+rVV10": 0.36, "optB88-vdW": 0.6, "RPBE": 1.32}, {"member": "NiAl(100)", "rev-vdW-DF2": 0.78, "r²SCAN+rVV10": 0.89, "optB88-vdW": 0.76, "RPBE": 0.97}, {"member": "NiSi(010)", "rev-vdW-DF2": 0.81, "r²SCAN+rVV10": 0.87, "optB88-vdW": 0.85, "RPBE": 0.73}, {"member": "NiSi(111)", "rev-vdW-DF2": 1.19, "r²SCAN+rVV10": 1.26, "optB88-vdW": 1.17, "RPBE": 1.26}, {"member": "NiSi₂(111)", "rev-vdW-DF2": 0.73, "r²SCAN+rVV10": 0.67, "optB88-vdW": 0.82, "RPBE": 0.79}, {"member": "Ni₂Al₃(10-11)", "rev-vdW-DF2": 0.31, "r²SCAN+rVV10": 0.29, "optB88-vdW": 0.35, "RPBE": 0.35}], "agreement": {"margin": 0.05, "all methods but RPBE": {"on_each_member's_sign": {"agree": 6, "disagree": 0}, "on_each_pair's_order": {"agree": 12, "disagree": 1, "too_close_to_tell": 2}}, "all methods": {"on_each_member's_sign": {"agree": 6, "disagree": 0}, "on_each_pair's_order": {"agree": 8, "disagree": 7}}, "r²SCAN+rVV10 against rev-vdW-DF2": {"on_each_member's_sign": {"agree": 6, "disagree": 0}, "on_each_pair's_order": {"agree": 13, "disagree": 0, "too_close_to_tell": 2}, "mean_difference": 0.01, "mean_absolute_difference_as_percent_of_the_mean_size": 9.8, "mean_absolute_difference_in_changes_between_members_as_percent_of_their_mean_size": 27.6}, "optB88-vdW against rev-vdW-DF2": {"on_each_member's_sign": {"agree": 6, "disagree": 0}, "on_each_pair's_order": {"agree": 12, "disagree": 0, "too_close_to_tell": 3}, "mean_difference": 0.045, "mean_absolute_difference_as_percent_of_the_mean_size": 8.2, "mean_absolute_difference_in_changes_between_members_as_percent_of_their_mean_size": 20.5}, "RPBE against rev-vdW-DF2": {"on_each_member's_sign": {"agree": 6, "disagree": 0}, "on_each_pair's_order": {"agree": 8, "disagree": 5, "too_close_to_tell": 2}, "mean_difference": 0.19, "mean_absolute_difference_as_percent_of_the_mean_size": 30.4, "mean_absolute_difference_in_changes_between_members_as_percent_of_their_mean_size": 93.8}}}]}